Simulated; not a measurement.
{"formula": "Ca2BiMnO6", "space_group": "P2_1/m", "property": "band gap and magnetic moments under pressure", "method": {"name": "r²SCAN+U (U = 1.7 eV on Mn), from cells of slightly less and more volume with the shape and atoms relaxed, at 0 K", "program": "dft", "known_error": "In our tests of r²SCAN on nine mostly stiff crystals without moments, the gap's dE/d ln V was on average 1.0 eV from the measured one and its dE/dP 7 meV per GPa, though a soft crystal's error per GPa can be many times that, and those tests say nothing of a magnet's slopes."}, "notes": ["The slopes leave out spin–orbit coupling, which can change them.", "The remaining notes are on the crystal's structure and ground state.", "In our tests on oxides, the gap in r²SCAN with a U missed measured ones by 0.5 eV on average, and was about as often too wide as too narrow.", "r²SCAN+U can choose the wrong magnetic order, or give one to a crystal that really has none."], "caution": "The crystal's structure or ground state is in some doubt; see the notes after the results.", "values": {"gap_slope_with_pressure_meV_per_GPa": -36.5, "gap_slope_with_log_volume_eV": 4.74, "least_direct_gap_slope_with_log_volume_eV": 4.18, "log_moment_slope_with_log_volume": 0.29, "hydrostatic_bulk_modulus_GPa": 130}, "structure": {"cell": {"a": 5.609, "b": 7.827, "c": 5.704, "beta": 93.8}, "sites": [["Ca", "2e", 0.0136, 0.25, 0.5383], ["Ca", "2e", 0.5236, 0.25, 0.0679], ["Bi", "2a", 0, 0, 0], ["Mn", "2d", 0.5, 0, 0.5], ["O", "2e", 0.1203, 0.25, 0.9464], ["O", "2e", 0.4133, 0.25, 0.4583], ["O", "4f", 0.1843, 0.5566, 0.709], ["O", "4f", 0.3179, 0.5523, 0.2074]], "relaxed_in": "r²SCAN+U (U = 1.7 eV on Mn)", "starting_structure": "a calculated one from the Open Quantum Materials Database"}, "ground_state": {"method": "r²SCAN+U", "program": "dft", "energy_above_hull_meV_per_atom": 87, "band_gap_eV": 0.54, "band_gap_with_spin_orbit_eV": 0.55, "magnetic_order": "antiferromagnetic"}, "notes_on_the_results": {"notes": ["With 2% less and more volume (steps of 0.02 in ln V), and the shape and atoms relaxed, in the same magnetic order, the pressure changes by +2.76 and −2.44 GPa, which is a bulk modulus of 130 GPa. Each 1% of volume changes a by 0.44%, b by 0.28% and c by 0.30%, and the angles too.", "The r²SCAN+U gap changes by −94 meV when squeezed and by +96 meV when stretched, so dE/d ln V is 4.74 eV and dE/dP is −36.5 meV per GPa.", "The least direct gap changes by −84 meV when squeezed and by +83 meV when stretched, so its dE/d ln V is 4.18 eV and its dE/dP is −32.2 meV per GPa.", "The integral of the spin density's size, which is 0.43 μB per atom, changes by −0.58% when squeezed and by +0.59% when stretched, so d ln m/d ln V is 0.29.", "The remaining notes are on the crystal's structure and ground state.", "Another structure of this formula, one from OQMD in space group Cmc2_1, lies 42 meV per atom below the crystal.", "The ground state's band edges weren't searched for again with spin–orbit coupling, so its gap with that may be too wide."]}, "run_times": {"this_property": ["r²SCAN+U relaxation in a fixed cell, 7 runs (40 atoms, 90 k-points, spin-polarised): from 79 s (2 steps) to 2.1 min (5 steps) on 16 vCPUs (AMD EPYC), summing to 12 min.", "r²SCAN+U single point with band energies, 3 runs (40 atoms, 90 k-points, bands at 31 k-points, spin-polarised): 62 to 75 s each on 16 vCPUs (AMD EPYC), summing to 3.3 min.", "Together these used 4.1 vCPU-hours."]}}